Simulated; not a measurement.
{"formula": "La3PtGe2", "space_group": "Pnma", "property": "relaxed structure and formation energy", "method": {"name": "r²SCAN", "program": "dft", "known_error": "On alloys and other crystals with few anions or none in our tests, it missed measured formation enthalpies by 0.05 eV per atom and volumes by 1.5% on average. Its competing phases and elements may have used any of our builds. Put on one zero, their energies agreed within 0.13 meV per atom in nine of ten, but about one magnetic run in fifty ended in another state."}, "notes": ["A learned potential took the relaxation's first steps, and DFT finished it. No distortion of lower symmetry was looked for, except any that an order of spins or orbitals brings, so the crystal may be unstable against one.", "The values with spin–orbit coupling rest on a further run, with no atom moved and the spins started along c. All the others leave it out.", "The hull is built from a list of measured and predicted phases of these elements, in the same method. Most of those were relaxed by a learned potential and then loosely by DFT, which in a few left the potential's cell as it was.", "In our tests the cohesive energies of 22 transition metals missed by 0.4 eV per atom on average, and a compound carries its elements' errors in proportion.", "The states at the Fermi level are averaged over about 0.1 eV.", "A label such as La1 counts that element's sites, in the structure's order.", "The formation energy is relative to double hcp La, fcc Pt and diamond Ge.", "Our list of phases has no other structure of this formula, so none was compared."], "caution": "Some of these results are doubtful; see the notes after them.", "structure": {"cell": {"a": 12.168, "b": 4.466, "c": 12.141}, "sites": [["La", "4c", 0.0598, 0.25, 0.1296], ["La", "4c", 0.2178, 0.25, 0.8087], ["La", "4c", 0.3817, 0.25, 0.0553], ["Pt", "4c", 0.1256, 0.25, 0.3715], ["Ge", "4c", 0.307, 0.25, 0.4984], ["Ge", "4c", 0.4813, 0.25, 0.8088]], "relaxed_in": "r²SCAN", "before_relaxation": {"source": "a calculated one from the Alexandria database", "space_group": "Pnma", "cell": {"a": 12.198, "b": 4.48, "c": 11.994}, "sites": [["La", "4c", 0.0571, 0.25, 0.1265], ["La", "4c", 0.2182, 0.25, 0.8077], ["La", "4c", 0.3813, 0.25, 0.0557], ["Pt", "4c", 0.1262, 0.25, 0.3701], ["Ge", "4c", 0.3071, 0.25, 0.5005], ["Ge", "4c", 0.4836, 0.25, 0.8082]]}}, "values": {"formation_energy_eV_per_atom": -1.055, "energy_above_hull_meV_per_atom": 27, "cohesive_energy_eV_per_atom": 5.26, "band_gap_eV": 0.0, "states_at_fermi_level_per_eV_per_atom": 0.35, "unenhanced_sommerfeld_coefficient_mJ_per_K2_per_mol_of_atoms": 0.83, "density_g_per_cm3": 7.62, "volume_Å3_per_atom": 27.49, "magnetic_order": "ferromagnetic", "kind_of_order_is_decided_in_this_method": false, "net_moment_μB_per_formula_unit": 0.91, "formation_energy_with_spin_orbit_eV_per_atom": -1.05, "band_gap_with_spin_orbit_eV": 0.0, "states_at_fermi_level_with_spin_orbit_per_eV_per_atom": 0.37, "dimensions_of_bonding": 3, "is_polar": false, "nearest_neighbours_Å": {"Pt–Ge": 2.69, "La–Pt": 3.03}, "neighbours": {"La1": "1 Pt at 3.04 Å, 5 Ge (2 at 3.16, 2 at 3.19 and 1 at 3.45 Å) and 7 La (1 at 4.02, 4 at 4.12 and 2 at 4.13 Å)", "La2": "2 Pt at 3.03 Å, 5 Ge (2 at 3.21, 2 at 3.22 and 1 at 3.92 Å) and 3 La (1 at 3.60 and 2 at 3.99 Å)", "La3": "3 Pt (1 at 3.10 and 2 at 3.16 Å), 5 Ge (1 at 3.23, 2 at 3.24 and 2 at 3.28 Å) and 6 La at 3.60 to 4.02 Å", "Pt": "3 Ge at 2.69 Å and 6 La at 3.03 to 3.16 Å", "Ge1": "1 Pt at 2.69 Å and 8 La (7 at 3.19 to 3.45 and 1 at 3.92 Å)", "Ge2": "2 Pt at 2.69 Å (112° apart) and 7 La at 3.16 to 3.24 Å"}, "lowest_mixture_of_other_formulas": [{"formula": "La4Ge3", "space_group": "I-43d", "share_of_atoms": 0.583, "formation_energy_eV_per_atom": -0.974, "structure_is_by_analogy": true}, {"formula": "LaPtGe", "space_group": "I4_1md", "share_of_atoms": 0.25, "formation_energy_eV_per_atom": -1.206, "structure_is_from": "the Materials Project"}, {"formula": "LaPt", "space_group": "Cmcm", "share_of_atoms": 0.167, "formation_energy_eV_per_atom": -1.273, "structure_is_from": "the Materials Project"}], "energy_above_that_mixture_meV_per_atom": 27}, "notes_on_the_results": {"notes": ["The relaxed crystal is itself among the listed phases, one from Alexandria.", "The magnetic order is undecided, since a rougher run with opposed spins, which are slight within the atomic spheres, ended near or below parallel spins and wasn't followed up. DFT often gives a metal weak moments that the real one lacks, so this one's may not be real."]}, "run_times": {"relaxation_and_ground_state": ["The learned potential PET-MAD, first guess at the structure, which DFT may not use (24 atoms): 11 s on 4 vCPUs (AMD EPYC).", "r²SCAN single point, 2 runs (24 atoms): 61 s (48 k-points, light settings) and 71 s (20 k-points, spin-polarised) on 4 vCPUs (Intel Xeon).", "r²SCAN single point, 12 runs: from 18 s to 1.9 min (both of those: 24 atoms, 48 k-points, spin-polarised, light settings) on 16 vCPUs, summing to 9.8 min.", "r²SCAN relaxation, 2 runs (24 atoms, 81 k-points, 6 steps): 28 s and 2.7 min (spin-polarised) on 16 vCPUs.", "r²SCAN single point with band energies (24 atoms, 126 k-points, bands at 74 k-points, spin-polarised): 86 s on 16 vCPUs (AMD EPYC).", "r²SCAN single point with density of states (24 atoms, 32 k-points, 256-point k-mesh for the density of states, spin-polarised): 2.2 min on 16 vCPUs (Intel Xeon).", "r²SCAN+SOC single point with density of states (24 atoms, 32 k-points, 256-point k-mesh for the density of states): 3.7 min on 16 vCPUs (AMD EPYC).", "Together these used 5.6 vCPU-hours."]}}